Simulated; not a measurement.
{"formula": "Zr2Pd2AlBi", "space_group": "I-42d", "property": "large polarons", "method": {"name": "r²SCAN, by Fröhlich's model and Feynman's solution of it, from the band masses, the Born charges and the vibrations at Γ", "program": "dft", "known_error": "In our tests on six simple semiconductors and halides, the electrons' coupling lay within 20% of the value that follows from measurements in five (listed by Devreese, arXiv:cond-mat/0004497) and was half of it in CuCl (whose measured phonon we took from memory), and holes, edges of d or f bands and compounds of Pb, Bi or Po weren't tested."}, "notes": ["Spin–orbit coupling is left out. Where an edge is made of the levels of Bi, other than s levels, it can change that carrier's mass severalfold, and the other values change with the mass.", "Masses are in electron masses, at the polar phonons' energy from each band edge, and α is the Fröhlich coupling. The model leaves out short-range forces, which can trap a carrier whatever its α.", "Here k is in the reciprocal vectors of the cell that is given.", "The remaining notes are on the crystal's structure and ground state.", "In an intermetallic compound, boride, carbide or silicide of a transition metal, the gap in r²SCAN can be too wide as well as too narrow."], "caution": "Some of these results are doubtful; see the notes after them.", "structure": {"cell": {"a": 6.343, "c": 12.669}, "sites": [["Zr", "8c", 0, 0, 0.2448], ["Pd", "8d", 0.2329, 0.25, 0.125], ["Al", "4a", 0, 0, 0], ["Bi", "4b", 0, 0, 0.5]], "relaxed_in": "r²SCAN", "starting_structure": "a calculated one from the Open Quantum Materials Database"}, "values": {"electron_frohlich_coupling": 0.163, "electron_polaron_binding_meV": 4.1, "electron_polaron_mass_m_e": 0.61, "hole_frohlich_coupling": 0.271, "hole_polaron_binding_meV": 6.9, "hole_polaron_mass_m_e": 1.4, "mean_longitudinal_polar_phonon_meV": 25}, "ground_state": {"method": "r²SCAN", "program": "dft", "energy_above_hull_meV_per_atom": 13, "magnetic_order": "none"}, "notes_on_the_results": {"notes": ["ε∞ is 20.25 and ε₀ is 24.6, and 1/ε∞ − 1/ε₀, as a mean over directions, is 0.00880. The longitudinal polar modes that screen most lie between 20 and 33 meV.", "Electrons, at Γ: the conductivity mass is 0.59, and α uses ⟨√m⟩² = 0.63. Summed over the polar modes, α is 0.16, and with a mean phonon of 25 meV the length √(ħ/2mω) is 15.5 Å. The polaron is bound by 4.1 meV, and its mass is 0.61. By direction and band, the masses run from about 0.44 to 1.5 or more, so one mass stands for them only roughly. Another valley at a point near k = (0.11, 0, 1), 0.07 eV further from the gap, is left out.", "Holes, at Γ: the conductivity mass is 1.3, and α uses ⟨√m⟩² = 1.7, over 3 bands. Summed over the polar modes, α is 0.27, and with a mean phonon of 25 meV the length √(ħ/2mω) is 9.3 Å. The polaron is bound by 6.9 meV, and its mass is 1.4. By direction and band, the masses run from about 0.29 to 11 or more, so one mass stands for them only roughly. Another valley at the zone-boundary point k = (0, 0, 1), 0.09 eV further from the gap, is left out.", "Each band within 0.12 eV of an edge is calculated out to 0.4 Å⁻¹ from it, and interpolated smoothly between the calculated directions. The conductivity mass is from the carriers' mean squared speed in those bands, by Boltzmann's weights. Their kT is set to two fifths of the phonons' energy, so that a parabolic band's current would be carried at that energy.", "For the coupling and the range of masses, a band is taken as a parabola in each direction, which understates α and the polaron's mass where it flattens further out. Where it doesn't reach the phonons' energy, the parabola is fitted where it comes nearest to that, and is rough. In the coupling, a split-off band counts by its Boltzmann factor at 300 K, or is left out if it's over 0.04 eV away and flat in some direction. A polaron's mass is the conductivity mass times the factor that Feynman's whole solution gives for the ellipsoid that best fits its band.", "With so narrow a calculated gap, ε∞ and a light band's mass can be far off, and the polarons' values with them."]}, "run_times": {"this_property": ["r²SCAN DFPT Γ-point phonons, permittivity and Born charges with their ground state (12 atoms, 147 k-points, further k-points of its own for the field's response): 2.5 min on 16 vCPUs (Intel Xeon).", "r²SCAN single point with band energies, 7 runs (12 atoms, 5×5×5 k-mesh): from 18 s (bands at 7 k-points) to 40 s (bands at 49 k-points) on 4 vCPUs (Intel Xeon), summing to 2.8 min.", "r²SCAN single point with band energies (12 atoms, 5×5×5 k-mesh, bands at 169 k-points): 2.0 min on 4 vCPUs (Intel Xeon).", "Together these used 59 vCPU-minutes."]}}